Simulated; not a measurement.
{"step": "Ir(hfac)(CO)2* + H* → Ir(CO)2* + Hhfac*", "abbreviations": {"Hhfac": "hexafluoroacetylacetone (enol), C5H2O2F6", "hfac": "hexafluoroacetylacetonate, C5HO2F6"}, "face": "Ir(211)", "about": "Part of a network of reactions for the thermal atomic layer deposition of Ir on itself. The slab was cut from the crystal at rev-vdW-DF2's lattice (a = 3.859 Å), and is 8.5 Å thick, with its lowest 50% of atoms held. It has (111) terraces three atoms wide, between (100) steps. In rev-vdW-DF2's tests of this slab with Cl, CO and an adatom, a finer k-mesh than the energies' moved an energy of adsorption by up to 0.008 eV (0.4%), a wider cell (where the site was the same) by 0.009 eV (0.5%), and more held layers by 0.02 eV (1.2%), where the percentages are of those energies' mean size.", "method": "Plane-wave PAW DFT in our DFT code. rev-vdW-DF2 made the structures and vibrations, from starts that learned potentials proposed, and r²SCAN+rVV10, optB88-vdW and RPBE are single points on those structures. optB88-vdW is close kin to rev-vdW-DF2, so their agreement shows little, and RPBE has no dispersion, so it binds large fragments too weakly. A star marks what is adsorbed. Each fragment is alone in its cell on a clean face, where a film that grows is crowded and rough. Energies are electronic, with no zero-point energy unless they say so. The slab is Ir120, with its lowest 60 atoms held, in a cell of 1.82 nm² by 25 Å, with a dipole correction. Its k-mesh is 2×2 shifted for structures and 2×2 shifted for energies, which are extrapolated from a Gaussian smearing of 0.2 eV. Each energy had a search for lower electronic states. rev-vdW-DF2's also tested for a magnet, and the other methods have spin only where it found one. Wavenumbers are with the slab held still, so by the reduced mass the stretch of a bond to one of its atoms is too low, by up to about half where that atom is much the lighter. Reactants and products are each at their lowest found, and apart, from runs that aren't among those timed here. For a metal complex that any cycle doses, a whole silane, H2, O2, O3 and N2O, that is only among the forms in which it lands from the gas. Atoms count as bonded within 1.22 times the sum of their covalent radii plus 0.1 Å, and hollows of different stacking aren't told apart.", "search": "The learned potential PET-MAD began 32 scans, and refined the lowest, which it also tried at 24 other places. Another learned potential climbed from 32 copies of the lowest tops. DFT tried 2 of the lowest paths, and a lower one may exist. Moves between sites and conformers are taken to be faster than the step. One calculator jumped between all these structures, which is the likely cause of any warning on its trajectory's energy.", "known_errors": ["Against 15 barriers of small molecules on Ru, Rh, Ir and NiAl, derived from measurements (three are those of functionals that match molecular beams, one of them RPBE), the mean absolute error was 0.41 eV (46% of the mean size) in rev-vdW-DF2, 0.50 (55%) in r²SCAN+rVV10, 0.35 (39%) in optB88-vdW and 0.16 (18%) in RPBE. On average rev-vdW-DF2 put the 7 from the gas 0.56 eV (77%) too low, the 5 splittings on the surface 0.29 eV (31%) too low and the 3 recombinations 0.28 eV (22%) too high. In rev-vdW-DF2, 29 differences between them of over 0.2 eV (0.87 on average) were 58% off, and 86% had the right sign. So rev-vdW-DF2 missed our pass mark (0.2 eV and 25%, with differences under 50% off and 85% right in sign). RPBE met it. Trends between faces are barely tested. No measured case had a halogen, a precursor or a large ligand, or was on Mo or a silicide.", "In all 26 whole reactions that were checked against tabulated enthalpies (of metal halides, carbonyls and RuO₄), all four methods put the way from the gaseous precursor to the film too far uphill, by a mean 1.6 to 1.9 eV a molecule (47% to 57% of the mean size). Their spread doesn't show this error, and how it's shared among the steps is unknown.", "A random 162 steps were searched again on PET-MAD alone, about three times as hard and from another seed. In rev-vdW-DF2 its top was over 0.1 eV lower (about 14% of a typical barrier) in 24, and that much higher in 11. Only 10 of the lower ones were converged saddles that lead to the products, and those were at most 0.5 eV lower.", "As a test of the program alone, VASP made r²SCAN+rVV10 single points on the same structures for 1099 steps of smaller fragments without spin. Its barriers differed from our DFT code's by a mean 0.004 eV (0.6% of their mean size), and by at most 0.03."], "outcome": "On the lowest proposed path DFT couldn't converge this step's saddle, so the barrier is only an estimate, which may be too high or too low. The top is no stationary point: DFT relaxed it with its reacting coordinates held where PET-MAD's path was highest, and with springs on any other bond within the adsorbate that was about to part. ", "reaction_energy_eV": {"rev-vdW-DF2": -0.38, "r²SCAN+rVV10": -0.37, "optB88-vdW": -0.34, "RPBE": -0.63, "range": "0.29 eV, 67% of their mean size (0.04 eV without RPBE)", "signs": "agree"}, "in_rev-vdW-DF2": {"apart": {"Ir(hfac)(CO)2*": "Ir to 5 Ir; C to 1 Ir (×4); O to 1 Ir", "H*": "H to 2 Ir", "Ir(CO)2*": "Ir to 5 Ir; C to 1 Ir", "Hhfac*": "O to 1 Ir; C to 1 Ir (×3)"}, "at_the_top": {"bonds_to_the_slab_Å": {"Ir1–Ir(s)": [2.63, 2.69, 2.73, 2.75, 2.8], "C2–Ir(s)": [1.97], "O6–Ir(s)": [2.2], "C7–Ir(s)": [2.13], "C8–Ir(s)": [2.18], "H20–Ir(s)": [1.82]}, "own_bonds_Å": {"Ir1–C2": 2.18, "C2–O3": 1.18, "Ir1–C4": 1.88, "C4–O5": 1.15, "O6–C7": 1.38, "C7–C8": 1.46, "C8–C10": 1.46, "Ir1–O11": 2.29, "C10–O11": 1.24, "C10–C12": 1.56, "C12–F13": 1.34, "C12–F14": 1.35, "C12–F15": 1.36, "C7–C16": 1.53, "C16–F17": 1.35, "C16–F18": 1.36, "C16–F19": 1.36}, "bader_charge_e": -0.5, "bader_charges_e": {"Ir1": 0.42, "C2": 0.83, "O3": -1.05, "C4": 0.97, "O5": -1.09, "O6": -0.94, "C7": 0.49, "C8": -0.1, "C10": 0.94, "O11": -1.08, "C12": 1.76, "F13": -0.63, "F14": -0.64, "F15": -0.61, "C16": 1.76, "F17": -0.63, "F18": -0.61, "F19": -0.64}, "work_function_eV": {"clean": 5.53, "with_it": 5.85}, "d_band_centre_of_the_bonded_atoms_when_clean_eV": -2.11, "largest_move_of_a_slab_atom_Å": 0.14, "wavenumbers_cm-1": "1239i 33 41 44 50 53 58 63 68 77 98 101 111 121 127 143 150 194 218 241 251 253 306 332 377 391 407 413 424 444 451 471 485 490 502 542 557 622 678 697 721 777 809 866 886 984 1022 1056 1069 1080 1114 1130 1186 1214 1262 1409 1571 1842 1993 3063"}}, "notes": ["Whatever has over nine atoms other than H is in a wider cell than the rest. Each energy is taken against its own cell's clean slab."], "run_times": ["a search for a fragment's poses with the learned potential PET-MAD (139 atoms): 3,022 s on 16 vCPUs (AMD EPYC).", "a search for a step's saddles with the learned potential PET-MAD (140 atoms): 5,340 s on 16 vCPUs (AMD EPYC).", "rev-vdW-DF2 search for a saddle and its ends in our DFT code, with the learned potential PET-MAD choosing the steps (140 atoms): 15,267 s on 16 vCPUs (AMD EPYC).", "rev-vdW-DF2 relaxation of a slab in our DFT code (120 atoms): 117 s on 16 vCPUs (AMD EPYC).", "rev-vdW-DF2 single point on a slab in our DFT code, with a search for lower electronic states, 3 runs (120 to 140 atoms): 74 to 762 s each on 16 vCPUs (AMD EPYC).", "r²SCAN+rVV10 single point on a slab in our DFT code, with a search for lower electronic states, 2 runs (120 to 140 atoms): 294 to 381 s each on 16 vCPUs (AMD EPYC).", "optB88-vdW single point on a slab in our DFT code, with a search for lower electronic states, 2 runs (120 to 140 atoms): 106 to 174 s each on 16 vCPUs (AMD EPYC).", "RPBE single point on a slab in our DFT code, with a search for lower electronic states, 2 runs (120 to 140 atoms): 81 to 115 s each on 16 vCPUs (AMD EPYC).", "searches for saddles and their ends with a learned potential, and not DFT (140 atoms): 30 s on one shared H100.", "rev-vdW-DF2 force constants of an adsorbate by finite differences in our DFT code, 4 runs (140 atoms): 1,457 to 2,731 s each on 16 vCPUs (AMD EPYC, Intel Xeon)."]}